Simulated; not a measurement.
{"formula": "LiFeO2", "space_group": "Pna2_1", "property": "altermagnetism and spin splitting", "method": {"name": "r²SCAN+U (U = 2.5 eV on Fe)", "program": "dft", "known_error": "Its classing of a given order agreed with a second analysis for all 137 antiferromagnets in our tests, and r²SCAN overstated the largest splitting by 40% in the one metal that we set against photoemission (Yang et al., arXiv:2405.12575)."}, "notes": ["The remaining notes are on the crystal's structure and ground state.", "In our tests on oxides, the gap in r²SCAN with a U missed measured ones by 0.5 eV on average, and was about as often too wide as too narrow.", "r²SCAN+U can choose the wrong magnetic order, or give one to a crystal that really has none."], "caution": "The crystal's structure or ground state is in some doubt; see the notes after the results.", "structure": {"cell": {"a": 5.484, "b": 6.37, "c": 5.055}, "sites": [["Li", "4a", 0.0821, 0.1245, 0], ["Fe", "4a", 0.0854, 0.6262, 0.004], ["O", "4a", 0.0735, 0.6146, 0.3754], ["O", "4a", 0.0892, 0.1354, 0.3936]], "relaxed_in": "r²SCAN+U (U = 2.5 eV on Fe)", "starting_structure": "a calculated one from the Materials Cloud three-dimensional crystals database, as copied in the data set Massive Atomic Diversity"}, "values": {"is_altermagnet": true, "largest_spin_moment_within_a_sphere_μB": 3.71, "wave_type": "d", "mean_splitting_in_the_top_1_eV_of_filled_states_eV": 0.021, "mean_splitting_in_the_bottom_1_eV_of_empty_states_eV": 0.008, "largest_splitting_in_those_filled_states_eV": 0.212, "is_clearly_below_other_sorts_of_order": true, "best_other_order_less_best_altermagnet_meV_per_magnetic_atom": 49}, "measured": ["Measured on LiFeO2 (tetragonal, I41/amd): ordered moment 4.5 μB (for Fe, 77 K)."], "ground_state": {"method": "r²SCAN+U", "program": "dft", "energy_above_hull_meV_per_atom": 12, "magnetic_order": "antiferromagnetic"}, "notes_on_the_results": {"notes": ["In the calculated order, spins are opposed in all of the Fe–Fe pairs at 3.14 Å and in all at 3.16 Å. The real crystal's pattern can be another.", "It is an altermagnet, of d-wave type. No translation or inversion takes one spin's atoms to the other's, but a twofold screw rotation does. So the two spins' bands are split, with a sign that changes across two surfaces through Γ. Of the orders that were searched, the best that isn't an altermagnet lies 49 meV per Fe higher. That compares the best order of each sort on the structure and k-points of the search's rougher runs, and so leaves out what each gains by relaxing. An order that alternates from cell to cell is no altermagnet. For each of the 7 distinct ways to double the cell, the one that is most like this order was also run, with no atom moved from this order's own relaxed structure. The lowest of those, which alternates across the (011) planes, lies 59 meV per Fe higher. The energy that is given for the best other order counts the lowest of the doubled cells too.", "The splittings leave out spin–orbit coupling, and are between each band and the same band of the other spin at its k-point. A mean splitting is over a mesh of 1,009 k-points that is skewed to keep off the planes where symmetry allows no splitting. The largest splitting found in the top 1 eV of the filled states is 0.21 eV, between −0.56 and −0.35 eV from the valence top, at a point near k = (0.48, 0.23, 0.31). Bands are paired in order of energy, which understates a splitting where they cross. Here k is in the reciprocal axes of the conventional cell.", "The remaining notes are on the crystal's structure and ground state.", "The crystal lies 12 meV per atom above another structure of this formula, one from the Materials Project in space group I4_1/amd."]}, "run_times": {"this_property": ["r²SCAN+U single point with band energies, 2 runs (16 atoms, 240 k-points, bands at 252 k-points, spin-polarised): 37 to 41 s each on 16 vCPUs (AMD EPYC).", "r²SCAN+U single point, 8 runs (spin-polarised): from 11 s (16 atoms, 128 k-points) to 40 s (32 atoms, 4×4×4 k-mesh) on 16 vCPUs (AMD EPYC), summing to 3.0 min.", "Together these used 68 vCPU-minutes."]}}